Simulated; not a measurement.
{"formula": "Sr2InTaO6", "space_group": "P2_1/c", "property": "vacancy", "of": {"defect": "O vacancy", "site": ["O", "4e", 0.1913, 0.0158, 0.2606], "charge": 0}, "method": {"name": "r²SCAN supercell, relaxed in a fixed cell", "program": "dft", "known_error": "In 25 pure metals the vacancy's energy was 0.3 eV from the measured one on average and up to 1.1 eV off, and O's in twelve oxides 0.8 eV and up to 1.9; no alloy or metallic compound was checked, and of magnetic compounds only two oxides, whose O vacancies were 0.3 and 0.9 eV too high."}, "notes": ["It is in a supercell of 80 atoms that repeats every 11.5 Å.", "In the compound the chemical potential of O is at most its element's, and wherever it is lower, the vacancy costs less by as much.", "Only the neutral defect was calculated, though in a crystal with a gap a charged one may cost less.", "An element's sites are numbered in the order in which the structure lists them.", "The values leave out spin–orbit coupling.", "The remaining notes are on the crystal's structure and ground state.", "In a wide-gap oxide of Ti, V, Nb, Ta, Mo or W, the gap in r²SCAN is typically 0 to 15% below the measured edge of absorption, by our tests."], "values": {"formation_energy_with_its_atom_put_in_its_element_eV": 5.3, "the_same_with_no_atom_moved_eV": 6.24, "element_as": "O₂ molecules", "change_of_net_moment_muB": 0.0}, "structure": {"cell": {"a": 5.735, "b": 5.766, "c": 9.933, "beta": 125.19}, "sites": [["Sr", "4e", 0.2555, 0.0292, 0.7496], ["In", "2a", 0, 0, 0], ["Ta", "2d", 0.5, 0, 0.5], ["O", "4e", 0.1913, 0.0158, 0.2606], ["O", "4e", 0.2623, 0.7064, 0.0352], ["O", "4e", 0.3327, 0.2264, 0.0375]], "relaxed_in": "r²SCAN", "starting_structure": "a measured one from the Crystallography Open Database"}, "ground_state": {"method": "r²SCAN", "program": "dft", "energy_above_hull_meV_per_atom": 0, "magnetic_order": "none"}, "notes_on_the_results": {"notes": ["Of the sites that DFT relaxed, the cheapest is O1.", "Relaxing moves the nearest atoms: 1 Ta by 0.06 Å outwards; 1 In by 0.50 Å inwards.", "The crystal's gap in r²SCAN is 4.79 eV, and the vacancy leaves 2.0 electrons in it, about 1.8 eV above the valence band.", "A learned potential (PET-OMat) gave DFT its first guesses, and found no other low minimum by pushing the atoms around this vacancy. From the undistorted crystal, DFT reached the same energy. Also relaxed: O2, 0.02 eV higher (its largest move is In's 0.53 Å and its highest filled level lies about 1.7 eV above the valence band); O3, 0.03 eV higher (its largest move is In's 0.53 Å, its shortest new contact is In–Ta at 3.60 Å and its highest filled level lies about 1.8 eV above the valence band)."]}, "run_times": {"this_property": ["The learned potential PET-OMat, relaxations of a supercell with a vacancy (79 atoms, 3 defect positions): 71 s on 16 vCPUs (AMD EPYC).", "r²SCAN relaxation in a fixed cell, 7 runs (6 k-points): from 34 s (80 atoms, 5 steps) to 83 s (79 atoms, 11 steps) on 16 vCPUs (Intel Xeon), summing to 7.4 min.", "r²SCAN single point, 18 runs (79 atoms): from 17 s (6 k-points, spin-polarised) to 63 s (16 k-points) on 16 vCPUs, summing to 14 min.", "r²SCAN single point, 2 runs (20 atoms): 17 s (24 k-points) and 27 s (64 k-points) on 4 vCPUs (Intel Xeon).", "Together these used 6.1 vCPU-hours.", "Its runs, timed or not, include those on the perfect crystal, but not any shared ones behind its element's energy."]}}